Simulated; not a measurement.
{"formula": "Sr3CoNb2O9", "space_group": "C2/m", "property": "refractive index and optical absorption", "method": {"name": "r²SCAN+U by independent particles, moved to HSE06's gap, without excitons, local fields, phonons or spin–orbit coupling", "program": "dft", "known_error": "We have no test on magnets, and in our tests on 54 other crystals with direct gaps over 1.2 eV, it missed the refractive index measured below the gap by 3% on average."}, "notes": ["In a magnet one shift for all transitions is crude, and those within an ion's own shell, which colour many such crystals, are missing.", "The onsets share the error of HSE06's gap. In our tests on 44 magnetic insulators of 3d metals, HSE06 missed the measured gap, mostly an edge of absorption, by 0.7 eV on average, and was usually too wide.", "The remaining notes are on the crystal's structure and ground state.", "In our tests on oxides, the gap in r²SCAN with a U missed measured ones by 0.5 eV on average, and was about as often too wide as too narrow.", "r²SCAN+U can choose the wrong magnetic order, or give one to a crystal that really has none.", "With a U, an order of the d orbitals can distort a crystal far more than it really does."], "structure": {"cell": {"a": 9.822, "b": 5.665, "c": 6.966, "beta": 90.09}, "sites": [["Sr", "2a", 0, 0, 0], ["Sr", "4i", 0.3358, 0, 0.3347], ["Co", "2c", 0, 0, 0.5], ["Nb", "4i", 0.3326, 0, 0.8207], ["O", "2b", 0, 0.5, 0], ["O", "4e", 0.25, 0.25, 0], ["O", "4i", 0.1679, 0, 0.6758], ["O", "8j", 0.0854, 0.2553, 0.328]], "relaxed_in": "r²SCAN+U (U = 2.3 eV on Co)", "starting_structure": "a calculated one from the Alexandria database"}, "values": {"refractive_index_at_long_wavelengths": 2.14, "electronic_permittivity": 4.58, "refractive_index_at_589_nm": 2.21, "refractive_index_at_589_nm_by_polarisation": {"along c": 2.2, "at 15° from b": 2.22, "at 15° from a": 2.22}, "birefringence_at_long_wavelengths": 0.02, "birefringence_at_589_nm": 0.02, "abbe_number": 20, "onset_of_direct_absorption_at_1_per_μm_eV": 3.41, "onset_above_band_gap_eV": 0.4, "onset_of_direct_absorption_at_10_per_μm_eV": 3.82, "direct_absorption_at_589_nm_per_μm": 0, "efficiency_of_an_ideal_solar_cell_0.5_μm_thick_by_direct_absorption_percent": 1.6}, "ground_state": {"method": "r²SCAN+U", "program": "dft", "energy_above_hull_meV_per_atom": 0, "magnetic_order": "antiferromagnetic"}, "notes_on_the_results": {"notes": ["Every transition is moved up by 0.68 eV, which makes the least direct gap 3.19 eV, as in HSE06. The band gap in HSE06 is 3.00 eV, and without phonons nothing is absorbed between the two.", "The transition across r²SCAN+U's least direct gap is forbidden or nearly so: its Kane energy 2|p|²/m is under 0.01 eV. The first transition at that point whose mean Kane energy is 1 eV or more lies 1.65 eV higher.", "Some polarisation reaches 1 per μm at 3.37 eV, and at 3.52 eV all of them do, a spread of 0.15 eV. The first polarisation lies at 48° from b and the last at 43° from b, 90° apart.", "Up to 10 eV, the mean ε₂, smoothed by 0.1 eV, has peaks of 1.4 at 3.9 eV, 6.2 at 6.0 eV and 5.5 at 9.1 eV.", "Sunlight (AM1.5G) offers 1.8 mA/cm² above the band gap of 3.00 eV, of which a film 500 nm thick on a mirror, with no reflection at its front, absorbs 0.6 by direct transitions. With only the radiative loss of a perfect absorber with that gap, a film's efficiency would be 1.6%.", "The remaining notes are on the crystal's structure and ground state.", "The crystal's structure is within 0.1 Å of space group P-3m1.", "The crystal's relaxation began in space group P-3m1 with 15 atoms in the primitive cell, and didn't keep that symmetry."]}, "run_times": {"this_property": ["HSE06 single point with band energies (30 atoms, 18 k-points, bands at 7 k-points, spin-polarised): 1.8 min on 16 vCPUs (AMD EPYC).", "r²SCAN+U single point with independent-particle optics (30 atoms, 120 k-points, 30-point k-mesh for the optics, 273 bands, k·p interpolation between the k-points, spin-polarised): 2.6 min on 16 vCPUs (AMD EPYC).", "r²SCAN+U single point with independent-particle optics (30 atoms, 120 k-points, 1 k-point for the optics, 106 empty bands, spin-polarised): 2.1 min on 16 vCPUs (AMD EPYC).", "Together these used 1.7 vCPU-hours."]}}